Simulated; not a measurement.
{"formula": "NiIrSe6", "space_group": "P-1", "property": "electric field gradients and quadrupole couplings", "method": {"name": "r²SCAN", "program": "our DFT code", "known_error": "These runs use our DFT code's usual PAW data, as the ground state did."}, "notes": ["The gradients are for atoms at rest. Vzz is the tensor's principal value of largest size. A coupling is the size of eQVzz/h, for the isotope's tabulated quadrupole moment Q (Stone, IAEA, INDC(NDS)-0833, 2021). A site's number counts its element's sites in the structure's order.", "Spin–orbit coupling is left out, which can move the gradients at and beside Ir. In our tests it moved some heavy elements' by next to nothing, and Bi's in Bi₂Se₃ by over half.", "The gradients are those of the magnetic state, whose order, uneven filling of the orbitals or slight distortion can give a site a gradient or an asymmetry that the structure's symmetry forbids. Where it makes a site's atoms differ, the largest is given. An NQR line leaves out the hyperfine field of that order, which would split it.", "The remaining notes are on the crystal's structure and ground state.", "r²SCAN can choose the wrong magnetic order, or give one to a crystal that really has none."], "caution": "Some of these results are doubtful; see the notes after them.", "structure": {"cell": {"a": 5.804, "b": 5.827, "c": 5.994, "alpha": 100.96, "beta": 111.43, "gamma": 91.23}, "sites": [["Ni", "1a", 0, 0, 0], ["Ir", "1e", 0.5, 0.5, 0], ["Se", "2i", 0.064, 0.3397, 0.8804], ["Se", "2i", 0.3201, 0.8608, 0.8783], ["Se", "2i", 0.4401, 0.3436, 0.5656]], "relaxed_in": "r²SCAN", "starting_structure": "a calculated one from the Alexandria database"}, "values": {"sites": {"Ni": {"Vzz_1e21_V_per_m2": -13.0, "asymmetry": 0.12, "isotope": "61Ni", "quadrupole_coupling_size_MHz": 51.0, "highest_NQR_line_MHz": 25.6}, "Ir": {"Vzz_1e21_V_per_m2": 6.14, "asymmetry": 0.82, "Vzz_axis": "at 61° to its shortest bond (to Se)", "isotope": "191Ir", "quadrupole_coupling_size_MHz": 121, "highest_NQR_line_MHz": 67.0}, "Se1": {"Vzz_1e21_V_per_m2": 37.1, "asymmetry": 0.72}, "Se2": {"Vzz_1e21_V_per_m2": 36.2, "asymmetry": 0.77}, "Se3": {"Vzz_1e21_V_per_m2": 35.4, "asymmetry": 0.17}}}, "ground_state": {"method": "r²SCAN", "program": "our DFT code", "energy_above_hull_meV_per_atom": 65, "magnetic_order": "antiferromagnetic"}, "notes_on_the_results": {"notes": ["By Löwdin's projections in our DFT code, Ir's d orbitals hold 7.89 electrons, and dxy + dx²−y² − (dxz + dyz)/2 − dz² is +0.07, with z along the axis of Vzz. These counts move charge from anions to cations, so they compare only between sites with like neighbours, and to about 0.03 electron. A positive imbalance makes Vzz more positive, but uneven p orbitals, which aren't counted, often outweigh it.", "The gradient at Ir is less sure than the known error says.", "The gradient at Ni is less sure than the known error says. In our repeats of gradients over 0.3 × 10²¹ V/m² that passed our other checks, our DFT code's and VASP's sizes differed by over a quarter at 17 of 48 sites of Ni, against 4% of the sites of most other elements.", "Where the asymmetry is near 1, Vzz's sign and axis say little.", "The remaining notes are on the crystal's structure and ground state.", "The ground state's band edges weren't searched for again with spin–orbit coupling, so its gap with that may be too wide.", "In r²SCAN, a gap as narrow as this crystal's is often half the real one, or less."]}, "run_times": {"this_property": ["Our DFT code, r²SCAN single point with electric field gradients (16 atoms, 288 k-points, spin-polarised): 4.4 min on 16 vCPUs (Intel Xeon).", "Our DFT code, r²SCAN single point (16 atoms, 288 k-points, spin-polarised): 4.4 min on 16 vCPUs (Intel Xeon).", "Together these used 2.4 vCPU-hours."]}}